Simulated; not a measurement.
{"property": "core-level binding energies and their shifts (XPS)", "surface": "bare 4H-SiC(11-20)", "species": "Hacac (acetylacetone (enol)), after a reaction on the surface. It is split into C5H7O2 (bonded to the surface's C and Si) and H (bonded to the surface's C). Within the adsorbate 1 O–H bond opened and 1 C–C bond formed.", "structure_from": "r²SCAN+rVV10 in our DFT code relaxed it, after a search with a learned potential. That search was for the whole adsorbate and met this product on the way, so other products may lie lower, and the barrier to it wasn't calculated. In that functional it lies at -5.28 eV from the clean slab and the free adsorbate.", "series": ["Core levels of the products of the adsorption of Hacac on the bare nonpolar faces of hexagonal semiconductors, changing the compound"], "slab": "The slab was cut from the bulk crystal, with 7 atomic layers and a bare, relaxed back. The lowest 3 are held. The best arrangements from annealing with the learned potential PET-MAD-S were at most 0.01 eV lower in DFT. Here its cell has 56 Si, 61 C, 2 O and 8 H in all, on 1.07 nm², which makes 0.93 of the added species per nm².", "definition": "A binding energy is the energy that takes one electron out of that atom's core shell, with the other electrons relaxed and the nuclei held, as in the main line of an X-ray photoelectron spectrum (XPS). It counts from the clean face's vacuum level, with the substrate's own lines held where they are on the clean face, as spectra are aligned in practice. A measured spectrum counts from the sample's Fermi level, and so lies several eV lower, so it's the distances between the lines here, the substrate's included, that compare with one. A shift is this line less the other, so that a positive one is a higher binding energy. Its initial-state part is the change in the depth of the shell's Kohn–Sham level without a hole, and its final-state part is the rest, which is negative where the hole is better screened. Satellites, multiplets and vibrations are left out.", "method": "Plane-wave PAW DFT in VASP 6.6.1, in r²SCAN, HSE06 and PBEsol, all on that one structure, with a cutoff of 450 eV, real-space projectors, Gaussian smearing of 0.05 eV, a shifted 2×2 mesh, and the Coulomb kernel cut off across the vacuum. The PAW files are Si_GW, C, O and H. Each energy is the difference of two self-consistent total energies, with and without the hole (ΔSCF). The hole is spherical and has no spin, and the rest of the core is frozen. The runs have no spin. The electron leaves the slab. Our own classical correction turns the thin slab, with a hole in every cell, into a thick solid with one hole. It treats the hole as a charge in a layered dielectric (after Komsa and Pasquarello, Phys. Rev. Lett. 110, 095505, 2013), whose permittivity is the slab's own answer to a field in r²SCAN. With a hole the bands' fillings are held, with few or no empty bands, so VASP's warnings of too few bands and of their order are expected. The energy is minimised until a step gains under 3 meV, or for at most 16 steps (twice, if those still gain over 30), in PBEsol from the ground state's orbitals, and then in each other functional from the last one's. That aims at the state which grows out of the ground state, though where the hole pulls an empty level down, electrons can drift into it. HSE06 took one point of that mesh, plus r²SCAN's change from there to the whole mesh. Charges are Bader's, from critic2, and count the hole's own. They're only a rough guide to a shift, since a hole makes its atom's basin swell, and the border between two atoms of one element moves easily. So a species' gain of Bader electrons overstates what the hole draws from the slab, most of all where its atom is bonded to the surface. A bond here is a distance within about 0.4 Å of the sum of two covalent radii.", "scale": "The calculation gives only differences, so each functional is made to match one measured line of each element, which no shift depends on: O 1s at 539.9 eV in H2O gas (as given by Ozaki et al., 2016); C 1s at 290.84 eV in CH4 gas (as given by Wang and Chong, 2025); Si 2p3/2 at 107.1 eV in SiH4 gas (our estimate from the 107.3 eV that Ozaki et al., 2016 give for Si 2p, which we take for the doublet's centre).", "known_errors": "Our lab check was on bare and ended faces of Si, Ge, diamond and SiC, small organic molecules on Si and Ge, and bare III–V faces. r²SCAN missed 31 measured shifts between two lines of one element in one sample by 0.12 eV on average, or 25% of their mean size (HSE06 by 0.12 eV and PBEsol by 0.14 eV), and by 0.6 at most, and had the right sign in 24 of the 25 of 0.2 eV or more. It missed 6 distances between lines of unlike elements by 0.17 eV on average, or 0.06% (HSE06 by 0.16 eV and PBEsol by 0.24 eV), and by 0.3 at most. In a change of those from one species or surface to another it missed by 0.23 eV, or 25% of the changes' mean size. That met our own marks. On the molecules by which we chose the PAW files, r²SCAN's shifts differed on average from those of all-electron PySCF, whose whole core relaxes, by 0.03 eV for O (2%; 8 molecules; 0.05 eV in the final-state part alone), 0.05 eV for C (1%; 10 molecules; 0.03 eV in the final-state part alone) and 0.18 eV for Si (7%; 6 molecules; 0.11 eV in the final-state part alone). In tests on a few insulators and semiconductors, a line moved by 0.03 eV on average and 0.16 at most with the holes twice as far apart, at the same coverage (21 holes, in PBEsol); by 0.03 eV on average and 0.10 at most with a thicker slab (9 holes, in PBEsol); by 0.01 eV on average and 0.08 at most with a finer k-mesh (15 holes, in PBEsol); by 0.03 eV on average and 0.13 at most with a cutoff of 600 eV and exact projectors (9 holes, in r²SCAN). Between our thin slabs of one compound, the distance of the substrate's own lines from each other varies by up to about 0.4 eV (0.7 in SrTiO₃). No shift of a surface species from a free molecule was checked against measurements, and such a one also has the error of the face's vacuum level. The lines are for this coverage, and include the field of the species in the other cells. In three PBEsol tests outside metals, a quarter of the coverage moved a line by 0.14 to 0.37 eV, or 14 to 27% of the species' change to the vacuum level. A line also depends on its structure: bonds 0.02 Å shorter moved one molecule's Hf 4f by 0.22 eV.", "substrate": {"about": "Its own lines are of a hole on one atom near the clean slab's middle, which is only 5 Å under its outermost atoms, moved by their initial-state shifts to the mean of that element's atoms there.", "binding_energy_eV": {"Si 2p3/2": {"r²SCAN": 105.53, "HSE06": 105.56, "PBEsol": 105.57}, "C 1s": {"r²SCAN": 287.81, "HSE06": 287.9, "PBEsol": 288.1}}, "standard_deviation_of_those_atoms'_levels_in_r²SCAN_eV": {"Si": 0.1, "C": 0.08}, "electronic_permittivity_in_the_slab's_middle_in_r²SCAN": 7.4, "change_of_the_vacuum_level_from_the_clean_face's_in_r²SCAN_eV": -0.58}, "lines": [{"line": "O 1s", "atom": "O1", "which_is": "O in C5H7O2, bonded to C, and to Si of the surface", "atoms_like_it_with_itself": 2, "bond_lengths_ang": {"C": [1.38], "surface Si": [1.66]}, "height_over_the_clean_face's_outermost_heavy_atom_ang": 1.3, "binding_energy_eV": {"r²SCAN": 536.77, "HSE06": 536.69, "PBEsol": 536.88}, "shifts": [{"from": "free Hacac's O bonded to C", "eV": {"HSE06": -0.5}, "initial-state_part_in_r²SCAN_eV": 0.9, "final-state_part_in_r²SCAN_eV": -1.35}], "in_r²SCAN": {"bader_charge_without_and_with_the_hole_e": [-1.41, -0.81], "species'_gain_of_bader_electrons_with_the_hole": 0.26, "range_of_the_like_atoms'_initial-state_shifts_from_this_one_eV": [0.0, 0.09], "correction_for_the_hole's_images_already_included_eV": 3.16}}, {"line": "C 1s", "atom": "C2", "which_is": "C in C5H7O2, bonded to H and 2 C, and to C of the surface", "atoms_like_it_with_itself": 1, "bond_lengths_ang": {"H": [1.09], "C": [1.53, 1.53], "surface C": [1.53]}, "height_over_the_clean_face's_outermost_heavy_atom_ang": 1.4, "binding_energy_eV": {"r²SCAN": 289.75, "HSE06": 289.8, "PBEsol": 289.86}, "shifts": [{"from": "the substrate's own line", "eV": {"r²SCAN": 1.94, "HSE06": 1.9, "PBEsol": 1.76}, "initial-state_part_in_r²SCAN_eV": 1.13, "final-state_part_in_r²SCAN_eV": 0.81}, {"from": "free Hacac's C bonded to H and 2 C", "eV": {"r²SCAN": -0.39, "HSE06": -0.36, "PBEsol": -0.38}, "initial-state_part_in_r²SCAN_eV": 1.44, "final-state_part_in_r²SCAN_eV": -1.83}], "in_r²SCAN": {"bader_charge_without_and_with_the_hole_e": [-0.05, -1.03], "species'_gain_of_bader_electrons_with_the_hole": 0.64, "correction_for_the_hole's_images_already_included_eV": 3.23}}, {"line": "C 1s", "atom": "C3", "which_is": "C in C5H7O2, bonded to O and 3 C", "atoms_like_it_with_itself": 2, "bond_lengths_ang": {"O": [1.42], "C": [1.5, 1.51, 1.53]}, "height_over_the_clean_face's_outermost_heavy_atom_ang": 2.2, "binding_energy_eV": {"r²SCAN": 291.12, "HSE06": 291.17, "PBEsol": 291.23}, "shifts": [{"from": "the substrate's own line", "eV": {"r²SCAN": 3.31, "HSE06": 3.27, "PBEsol": 3.13}, "initial-state_part_in_r²SCAN_eV": 2.29, "final-state_part_in_r²SCAN_eV": 1.02}, {"from": "free Hacac's C bonded to O and 2 C (the mean of 2 such atoms, at 292.87 eV in r²SCAN)", "eV": {"r²SCAN": -1.75, "HSE06": -1.88, "PBEsol": -1.63}, "initial-state_part_in_r²SCAN_eV": -0.01, "final-state_part_in_r²SCAN_eV": -1.74}], "in_r²SCAN": {"bader_charge_without_and_with_the_hole_e": [0.47, -0.54], "species'_gain_of_bader_electrons_with_the_hole": 0.31, "range_of_the_like_atoms'_initial-state_shifts_from_this_one_eV": [0.0, 0.2], "correction_for_the_hole's_images_already_included_eV": 3.32}}, {"line": "C 1s", "atom": "C4", "which_is": "C in C5H7O2, bonded to 3 H and C", "atoms_like_it_with_itself": 2, "bond_lengths_ang": {"H": [1.09, 1.09, 1.09], "C": [1.51]}, "height_over_the_clean_face's_outermost_heavy_atom_ang": 3.2, "binding_energy_eV": {"r²SCAN": 289.94, "HSE06": 289.94, "PBEsol": 289.95}, "shifts": [{"from": "the substrate's own line", "eV": {"r²SCAN": 2.13, "HSE06": 2.04, "PBEsol": 1.85}, "initial-state_part_in_r²SCAN_eV": 0.25, "final-state_part_in_r²SCAN_eV": 1.88}, {"from": "free Hacac's C bonded to 3 H and C (the mean of 2 such atoms, at 291.05 eV in r²SCAN, which lie from 290.88 to 291.21)", "eV": {"r²SCAN": -1.11, "HSE06": -1.15, "PBEsol": -1.09}, "initial-state_part_in_r²SCAN_eV": 0.25, "final-state_part_in_r²SCAN_eV": -1.36}], "in_r²SCAN": {"bader_charge_without_and_with_the_hole_e": [0.07, -1.08], "species'_gain_of_bader_electrons_with_the_hole": 0.23, "correction_for_the_hole's_images_already_included_eV": 3.57}}, {"line": "Si 2p3/2", "atom": "Si5", "which_is": "surface Si bonded to 3 C, and to O of the species", "atoms_like_it_with_itself": 2, "bond_lengths_ang": {"C": [1.82, 1.82, 1.94], "species O": [1.66]}, "height_over_the_clean_face's_outermost_heavy_atom_ang": 0.0, "binding_energy_eV": {"r²SCAN": 105.44, "HSE06": 105.46, "PBEsol": 105.45}, "shifts": [{"from": "the substrate's own line", "eV": {"r²SCAN": -0.09, "HSE06": -0.11, "PBEsol": -0.11}, "initial-state_part_in_r²SCAN_eV": -0.42, "final-state_part_in_r²SCAN_eV": 0.33}], "in_r²SCAN": {"bader_charge_without_and_with_the_hole_e": [2.9, 2.25], "range_of_the_like_atoms'_initial-state_shifts_from_this_one_eV": [0.0, 0.23], "correction_for_the_hole's_images_already_included_eV": 2.94}}, {"line": "C 1s", "atom": "C6", "which_is": "surface C bonded to 3 Si, and to C of the species", "atoms_like_it_with_itself": 1, "bond_lengths_ang": {"Si": [1.81, 1.89, 1.9], "species C": [1.53]}, "height_over_the_clean_face's_outermost_heavy_atom_ang": 0.0, "binding_energy_eV": {"r²SCAN": 288.45, "HSE06": 288.54, "PBEsol": 288.7}, "shifts": [{"from": "the substrate's own line", "eV": {"r²SCAN": 0.64, "HSE06": 0.64, "PBEsol": 0.6}, "initial-state_part_in_r²SCAN_eV": 0.39, "final-state_part_in_r²SCAN_eV": 0.25}], "in_r²SCAN": {"bader_charge_without_and_with_the_hole_e": [-2.02, -2.01], "correction_for_the_hole's_images_already_included_eV": 2.96}}, {"line": "C 1s", "atom": "C7", "which_is": "surface C bonded to H and 3 Si", "atoms_like_it_with_itself": 1, "bond_lengths_ang": {"H": [1.09], "Si": [1.81, 1.84, 1.99]}, "height_over_the_clean_face's_outermost_heavy_atom_ang": 0.0, "binding_energy_eV": {"r²SCAN": 288.55, "HSE06": 288.63, "PBEsol": 288.73}, "shifts": [{"from": "the substrate's own line", "eV": {"r²SCAN": 0.75, "HSE06": 0.74, "PBEsol": 0.63}, "initial-state_part_in_r²SCAN_eV": 0.49, "final-state_part_in_r²SCAN_eV": 0.26}], "in_r²SCAN": {"bader_charge_without_and_with_the_hole_e": [-2.19, -2.1], "correction_for_the_hole's_images_already_included_eV": 2.9}}], "agreement_of_the_functionals": {"shifts_whose_sign_they_agree_on": 9, "shifts_whose_sign_they_disagree_on": 0, "other_shifts_within_0.1_eV_of_zero_in_one_or_more": 1, "their_mean_span": "0.12 eV, or 10% of the shifts' mean size"}, "clean_face's_top_atoms'_binding_energies_in_r²SCAN_eV": ["C bonded to 3 Si, 0.0 Å deep: 287.25", "Si bonded to 3 C, 0.3 Å deep: 105.29", "Si bonded to 4 C, 1.5 Å deep: 105.42", "C bonded to 4 Si, 1.5 Å deep: 287.97"], "structure": {"about": "In Å, with z along the outward normal. The atoms with lines are numbered, and the rest of the species and the slab's nearest atoms follow.", "cell_ang": [[10.652, 0.0, 0.0], [0.0, 10.068, 0.0], [0.0, 0.0, 24.0]], "atoms": ["O1 0.00 0.00 0.00", "C2 -2.50 -0.51 0.11", "C3 -2.17 0.74 0.93", "C4 -0.78 -1.25 1.89", "Si5 0.72 -0.76 -1.28", "C6 -2.93 -0.14 -1.31", "C7 0.74 2.51 -1.29", "C -2.82 1.07 2.24", "O -2.04 1.87 0.09", "C -1.12 -0.33 0.74", "H -3.80 1.51 2.05", "H -2.22 1.80 2.78", "H -2.94 0.19 2.86", "H -3.09 -1.28 0.59", "H -0.10 -0.74 2.58", "H -1.67 -1.57 2.44", "H -0.27 -2.14 1.50", "H 0.17 2.13 -0.44", "Si -2.94 1.75 -1.32", "Si 0.51 4.29 -1.54", "Si -4.56 -0.87 -1.60", "C 0.67 -2.58 -1.29", "C 2.40 -0.05 -1.41", "Si 2.35 1.67 -1.54", "Si -1.97 -0.73 -2.85", "C -0.21 -0.10 -2.84", "Si -0.23 1.77 -2.86", "C -4.70 -2.59 -1.29", "C -1.98 2.41 -2.81", "Si 1.53 -3.21 -2.79", "C -4.63 2.41 -1.31", "Si 3.32 -0.72 -2.83", "C 1.57 4.95 -2.87", "C 3.35 2.44 -2.87", "C -2.01 7.46 -2.84", "Si -0.90 6.73 -1.56", "C -2.88 -0.11 -4.38", "C -5.57 -0.08 -2.88", "C -1.09 4.99 -1.36", "C 0.68 2.42 -4.39", "Si 0.67 -0.73 -4.39"]}, "run_times": ["the ground state of a slab in VASP, in PBEsol and then r²SCAN, with its answer to a field (127 atoms): 1,132 s on 16 vCPUs (Intel Xeon).", "the ground state of a slab in VASP, in PBEsol and then r²SCAN and then HSE06 (127 atoms): 1,168 s on 16 vCPUs (AMD EPYC).", "a core hole of a slab in VASP, in PBEsol and then r²SCAN, 7 runs (127 atoms): 263 to 455 s each on 16 vCPUs (AMD EPYC, Intel Xeon).", "a core hole of a slab in VASP, in PBEsol and then r²SCAN and then HSE06, 7 runs (127 atoms): 524 to 956 s each on 16 vCPUs (AMD EPYC, Intel Xeon)."]}